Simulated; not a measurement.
{"formula": "Zr4PdAs", "space_group": "P4/mcc", "property": "orbital make-up of the electronic states", "method": {"name": "r²SCAN, with Löwdin's projections of the states", "program": "our DFT code", "known_error": "In our tests on 61 crystals, our DFT code and VASP agreed within 0.05 eV on a centre and 1 point on a share nine times in ten, but another choice of orbitals often changes a share by 10 to 60% of itself, and typically moves a centre by 0.1 eV, or by 0.3 for an early metal's d and 0.7 for a metal's p."}, "notes": ["Our DFT code projects the states on free atoms' orbitals, made orthogonal by Löwdin's method, and our own script averages over energy, so counts and shares are approximate.", "A shell's centre is the mean energy of the middle 80% of its filled states, over all its element's atoms, and its marks are the means around their 10% and 90% points. Its count includes its share of the bonds, so a formally empty shell has one too.", "Energies are from the Fermi level, and states are counted down to −12 eV, or −17 for Zr 4d, As 4s and As 4p. A shell may have gaps between its marks, so its centre is a mean and needn't be a level. Weight in a distant band can pull a mark far out, and the centre too.", "Densities of states are of both spins, and are converged to about 5%, except beside narrow peaks and in dips. Those at the Fermi level are averaged over about 0.1 eV, so beside a steep edge they take in its tail.", "The rest of the states lies in shells that aren't named, such as most elements' outer s, or in no orbital, as between the atoms. Most metals' empty p shells aren't projected on, so their neighbours' counts and shares take in part of that weight."], "structure": {"cell": {"a": 6.608, "c": 5.512}, "sites": [["Zr", "8m", 0.1571, 0.3443, 0], ["Pd", "2a", 0, 0, 0.25], ["As", "2c", 0.5, 0.5, 0.25]], "relaxed_in": "r²SCAN", "starting_structure": "a calculated one from the Alexandria database"}, "values": {"filled_shells": {"Zr 4d": {"electrons_per_atom": 3.1, "centre_eV": -1.63, "lower_mark_eV": -4.5, "upper_mark_eV": -0.3}, "Pd 4d": {"electrons_per_atom": 9.1, "centre_eV": -3.96, "lower_mark_eV": -4.9, "upper_mark_eV": -2.6}, "As 4s": {"electrons_per_atom": 1.5, "centre_eV": -12.01, "lower_mark_eV": -13.4, "upper_mark_eV": -7.5}, "As 4p": {"electrons_per_atom": 3.6, "centre_eV": -4.21, "lower_mark_eV": -6.4, "upper_mark_eV": -1.8}}, "states_at_the_fermi_level_per_eV_per_atom": 0.83, "mean_states_per_eV_per_atom_in_ranges_from_the_fermi_level": {"−1.5 to 0 eV": 0.97, "−0.3 to 0 eV": 0.89, "0 to 0.3 eV": 0.66, "0 to 1.5 eV": 0.8}, "shares_at_the_fermi_level_percent": {"Zr 4d": 81, "Pd 4d": 3, "As 4p": 2, "As 4s": 1, "the rest": 13}, "states_at_the_fermi_level_per_eV_per_atom_of_its_element": {"Zr 4d": 1.01, "Pd 4d": 0.16, "As 4s": 0.028, "As 4p": 0.11}}, "ground_state": {"method": "r²SCAN", "program": "our DFT code", "energy_above_hull_meV_per_atom": 67, "magnetic_order": "none"}, "notes_on_the_results": {"notes": ["Within 1.5 eV of the Fermi level the density of states, per eV and atom and averaged over about 0.1 eV, is highest (1.34) at −0.65 eV. It stays above half of that from −1.38 to −0.33 eV. Within 1.5 eV of the Fermi level it is lowest (0.56) at the upper end of that range."]}, "run_times": {"this_property": ["Our DFT code, r²SCAN single point with density of states (12 atoms, 252 k-points, 1,200-point k-mesh for the density of states): 19 s on 16 vCPUs (AMD EPYC)."]}}